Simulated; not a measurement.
{"formula": "ScRhAu", "space_group": "P6_3/mmc", "property": "plasma frequency and Fermi velocity", "method": {"name": "r²SCAN", "program": "The DFT code and BoltzTraP2 26.3.1", "known_error": "In our tests on 28 metals, its plasma frequencies missed the measured ones by 13% in the median and were mostly too high, most of all in the magnets Fe and FeSn, at 1.7 and 2.6 times the measured."}, "notes": ["BoltzTraP2 interpolated the bands from 2618 irreducible k-points. The sums over the Fermi surface are at 300 K, without spin–orbit coupling. The plasma frequency is Drude's, unscreened. All electrons are taken to have one mean free path λ, which isn't calculated. Correlations that make electrons heavier are left out."], "values": {"plasma_frequency_eV": 4.61, "rms_fermi_velocity_1e5_m_per_s": 5.13, "resistivity_times_mean_free_path_1e-16_ohm_m2": 12.4, "lowest_plasma_frequency_eV": 4.27, "highest_plasma_frequency_eV": 4.77, "resistivity_times_mean_free_path_along_best_axis_1e-16_ohm_m2": 11.9, "resistivity_times_mean_free_path_along_worst_axis_1e-16_ohm_m2": 13.4}, "structure": {"cell": {"a": 4.59, "c": 5.498}, "sites": [["Sc", "2c", "1/3", "2/3", 0.25], ["Rh", "2d", "1/3", "2/3", 0.75], ["Au", "2a", 0, 0, 0]], "relaxed_in": "r²SCAN", "starting_structure": "a calculated one from the Alexandria database"}, "ground_state": {"method": "r²SCAN", "program": "dft", "energy_above_hull_meV_per_atom": 90, "magnetic_order": "none"}, "notes_on_the_results": {"notes": ["The plasma frequency is 4.77 eV in the ab plane and 4.27 along c, with a root mean square of 4.61. On their own k-mesh, these sums have 0.52 states per eV and atom at the Fermi level.", "The resistivity times λ is 11.9 × 10⁻¹⁶ Ω m² in the ab plane and 13.4 along c, with a harmonic mean of 12.4."]}, "run_times": {"this_property": ["r²SCAN single point with band energies, 6 runs (6 atoms, 567 k-points): from 15 s to 46 s (both of those: bands at 320 k-points) on 4 vCPUs, summing to 3.3 min.", "r²SCAN single point with band energies, 4 runs (6 atoms, 567 k-points): from 13 s (bands at 396 k-points) to 23 s (bands at 1,309 k-points) on 16 vCPUs (Intel Xeon), summing to 66 s.", "BoltzTraP2, band interpolation and Boltzmann transport, 5 runs (6 atoms): from 6 s (3 bands, 70 irreducible k-points) to 69 s (4 bands, 2,618 irreducible k-points) on 4 vCPUs (AMD EPYC), summing to 1.8 min.", "Together these used 38 vCPU-minutes."]}}